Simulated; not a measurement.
{"formula": "SrP2", "space_group": "P2_1/c", "property": "point defect", "of": {"defect": "Ge on P's site", "site": ["P", "4e", 0.4309, 0.6017, 0.2831]}, "method": {"name": "HSE06 supercell at one k-point, with the atoms held where r²SCAN left them after a search in PBEsol, and corrected for its size", "program": "VASP 6.6.1, with our DFT code for the band gap and the permittivities, and pydefect 0.10.1 for the correction", "known_error": "Only two deep acceptors' levels were checked, which were 0.06 and 0.13 eV deeper than measured."}, "notes": ["Charges from +1 to −1 were calculated, in a supercell of 54 atoms whose images lie 9.9 Å apart. There, at one mean-value k-point, away from Γ, VASP relaxed nine defect structures with PBEsol, and then, with r²SCAN, the best at each charge that the defect held. A relaxation stops, often at its first step in the second functional, once it is predicted to gain under 4 meV more in the first or 8 meV in the second, and that gain is counted. One that runs out of steps may have up to 50 meV left. The size correction (after Kumagai and Oba) uses a static permittivity of 13.2 to 17.2 by axis. Of three sites it is on the one that is lowest at a charge of −1, by 0.08 and 0.13 eV in PBEsol. Its other charges were started only there, and on another site its levels may differ.", "Only the nearest neighbours are listed, so longer bonds may be left out."], "structure": {"cell": {"a": 6.152, "b": 11.947, "c": 7.499, "beta": 126.8}, "sites": [["Sr", "2a", 0, 0, 0], ["Sr", "4e", 0.2907, 0.1667, 0.6869], ["P", "4e", 0.1609, 0.6932, 0.3326], ["P", "4e", 0.2912, 0.6319, 0.9345], ["P", "4e", 0.4309, 0.6017, 0.2831]], "relaxed_in": "r²SCAN", "starting_structure": "a calculated one from the Materials Project"}, "values": {"host_band_gap_eV": 1.45, "stable_charges": [1, 0, -1], "transition_levels": [{"charges": "+1/0", "above_valence_band_eV": 0.18, "below_conduction_band_eV": 1.27}, {"charges": "0/-1", "above_valence_band_eV": 0.69, "below_conduction_band_eV": 0.76}]}, "ground_state": {"method": "r²SCAN", "program": "our DFT code", "energy_above_hull_meV_per_atom": 0, "magnetic_order": "none"}, "notes_on_the_results": {"notes": ["VASP then ran HSE06 on four of the defect's structures and on the perfect cell, with the atoms held. Those are the states that were stable in r²SCAN or might become so, and the hybrid hasn't tested any other charge. The valence-band top is the perfect cell's highest level, moved by r²SCAN's step from its k-point to the true top, and the gap of 1.5 eV is HSE06's by our DFT code.", "As the Fermi level rises through the gap, the defect's charge goes from +1 to 0, then −1. (+1/0) lies 0.18 eV above the valence-band top and 1.27 eV below the conduction-band bottom. (0/−1) lies 0.69 eV above the valence-band top and 0.76 eV below the conduction-band bottom.", "Counting from the valence-band top, the study from r²SCAN's energies, in the same gap, has (+1/0) at 0.29 eV; (0/−1) at 0.75 eV.", "At a charge of −1, it has 2 P at 2.35 to 2.43 Å, where P had 2 P at 2.20 to 2.24 Å. At a charge of 0, with one unpaired electron and 47% of the atoms' spin on one Ge, it has 2 P at 2.35 Å, where P had 2 P at 2.20 to 2.24 Å. At a charge of +1, it has 2 P at 2.30 Å, where P had 2 P at 2.20 to 2.24 Å, and lies 0.3 Å off the site.", "The remaining notes are on the crystal's structure and ground state.", "At its size, the gap in r²SCAN is typically 20 to 40% too narrow, by our tests, and can be under half the real one."]}, "run_times": {"this_property": ["Our DFT code, r²SCAN single point (18 atoms, 20 k-points): 11 s on 4 vCPUs (AMD EPYC).", "Our DFT code, HSE06 single point with band energies (18 atoms, 40 k-points, bands at 5 k-points): 1.8 min on 32 vCPUs (AMD EPYC).", "Our DFT code, r²SCAN single point with band energies (18 atoms, 48 k-points, bands at 4 k-points): 16 s on 4 vCPUs (AMD EPYC).", "Our DFT code, r²SCAN DFPT Γ-point phonons, permittivity and Born charges with their ground state (18 atoms, 60 k-points, further k-points of its own for the field's response): 1.9 min on 16 vCPUs (AMD EPYC).", "pydefect, finite-size charge corrections, 20 runs: 2 to 6 s each on 4 vCPUs, summing to 58 s.", "Its runs, timed or not, include those on the perfect crystal, and the semilocal search for the defect's structures."]}}